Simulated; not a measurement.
{"formula": "Na2CaPuBr8", "space_group": "P2/m", "property": "magnetic ground state among collinear orders", "method": {"name": "r²SCAN+rVV10", "program": "dft", "known_error": "On compounds of Ce, Yb and the actinides in our tests, it told rightly whether a magnet has a net moment or is an antiferromagnet in 29 of 41, and gave moments to 30 of 43 that have no magnetic order."}, "notes": ["The moments are spins alone, and a site's is that within a sphere whose radius is about 0.4 of its atom's shortest bond.", "A label such as Br2 counts that element's sites, in the structure's order.", "The values with spin–orbit coupling rest on a further run, with no atom moved and the spins started along c. All the others leave it out. A small change in an actinide's spin doesn't show that the coupling matters little.", "A partly filled 5f shell has several states in r²SCAN, and a calculation can end in one that is up to 0.1 eV per atom above the lowest, with another gap and another ranking of the magnetic orders.", "The moments on plutonium are the spins alone, without the orbital moment, which opposes the spin and is usually as large or larger. The real moments on plutonium, and their order, may be quite different, or they may vanish.", "r²SCAN puts the filled 5f levels of plutonium too high and the empty ones too low, so the real gap may be much wider than r²SCAN's, as it was by 1.5 to 2 eV in our tests of three dioxides."], "caution": "Some of these results are doubtful; see the notes after them.", "structure": {"cell": {"a": 6.463, "b": 8.614, "c": 6.908, "beta": 91.98}, "sites": [["Na", "2i", 0, 0.2382, 0], ["Ca", "1g", 0.5, 0, 0.5], ["Pu", "1h", 0.5, 0.5, 0.5], ["Br", "2m", 0.2435, 0, 0.1692], ["Br", "2n", 0.2515, 0.5, 0.1691], ["Br", "4o", 0.2621, 0.2637, 0.6503]], "relaxed_in": "r²SCAN+rVV10", "starting_structure": "a calculated one from the Alexandria database"}, "values": {"magnetic_order": "ferromagnetic", "kind_of_order_is_decided_in_this_method": false, "net_moment_μB_per_formula_unit": 4.0, "magnetisation_T": 0.12, "site_moments_μB": {"Pu": 4.04, "Br2": -0.05, "Br3": -0.03}, "with_spin_orbit": {"sizes_of_spin_moments_μB": {"Pu": 3.83}, "net_spin_moment_μB_per_formula_unit": 3.86}, "without_it_on_the_same_k_points": {"sizes_of_spin_moments_μB": {"Pu": 4.04}, "net_spin_moment_μB_per_formula_unit": 4.0}, "list_of_orders": [{"order": "parallel spins", "energy_meV_per_magnetic_atom": 0}, {"order": "spins opposed in none of the Pu–Pu pairs at 6.46 Å, none at 6.91 Å and all at 8.61 Å", "energy_meV_per_magnetic_atom": 0.0}, {"order": "spins opposed in all of the Pu–Pu pairs at 6.46 Å, all at 6.91 Å and none at 8.61 Å", "energy_meV_per_magnetic_atom": 0.3}, {"order": "spins opposed in all of the Pu–Pu pairs at 6.46 Å, none at 6.91 Å and none at 8.61 Å", "energy_meV_per_magnetic_atom": 0.3}]}, "ground_state": {"method": "r²SCAN+rVV10", "program": "dft", "energy_above_hull_meV_per_atom": 37}, "notes_on_the_results": {"notes": ["By their coarse meshes of k-points, the list's energies can be several meV off.", "The lowest orders that were compared lie within 1 meV per magnetic atom of each other, so in this method the crystal would order only below about 10 K, if at all, unless other pairs of spins couple more strongly.", "The magnetic order is undecided, since the lowest states are too close to rank with confidence. One of them has opposed spins and no net moment, and the values are for another.", "This is the lowest state found from eight collinear starts. The list's distances and energies, per Pu, are from rougher runs with fewer k-points, on the structure relaxed from parallel spins. With the full k-points, and relaxed only where that promised a gain, the best other state lies 0.1 meV per Pu higher. In the rougher runs, an opposed order at +0.6 meV per Pu has a gap in r²SCAN+rVV10 that is 0.06 eV wider than parallel spins'. The list leaves out further states, from +0.4 up."]}}